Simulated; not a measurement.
{"film": "amorphous In–Ga oxide (In:Ga = 1:5)", "defect": "one added H", "method": "Plane-wave PAW DFT in VASP 6.6.1, with the potentials In_d, Ga_d_GW, Zn, O and H, at 450 eV, in a periodic amorphous cell of about 72 metal atoms, made self-consistent at the one k-point (¼, ¼, ¼). Each run begins with a rough one in PBEsol, which in a charged cell gives a BRMIX warning, as it starts from neutral atoms. Every run is a single point at a structure that r²SCAN relaxed in our DFT code, in a cell that a learned potential had quenched. A defect's structure is a minimum from a search about one site. It needn't be the lowest there, nor its charge the stable one. The cell has one defect for about 100 O, and a uniform background cancels any charge. Its O are matched to the perfect film's by the least movement, which also names any vacant site, and a distance from the defect is from the nearest of that site and its H. r²SCAN and LAK are meta-GGAs, and HSE06 is a screened hybrid. A quadrupole coupling, as NMR sees it, is C_Q = eQV_zz/h, where V_zz is the largest principal value in size of the electric field gradient at the nucleus, with the atoms at rest and no spin. η is that tensor's asymmetry, from 0 to 1, and near 1 the sign of C_Q means little. Q is 2.85783 for ²H, −25.58 for ¹⁷O, 772 for ¹¹⁵In, 107 for ⁷¹Ga and 122 for ⁶⁷Zn, in mb (Pyykkö, Mol. Phys. 116, 1328, 2018), the last good to 8%. The cores are frozen, so their polarisation is left out. The atoms described are any H, any hydroxyl's O, the nearest metal to any H on metal and, where electrons are trapped, the nearby metal or pair of metals whose spheres gain most s electrons in r²SCAN. Beside an H, those must also match the metals that hold the electrons in our DFT code. If that leaves no O or no metal, the most changed one is added, which is that within 4 Å whose 1s level the defect moves most, up or down. In, Ga and Zn count as bonded to O within 2.65, 2.35 and 2.5 Å, and to H within 2.45, 2.2 and 2.25, and H to O within 1.3.", "film's_making": "The film is modelled by 8 cubic, periodic and stoichiometric cells of 180 atoms, with no surface and no hydrogen of their own. A learned potential cooled each from a melt, at 10 K/ps from 1,900 to 700 K, at no pressure. r²SCAN relaxed the cells to zero pressure, though a cube keeps a shear stress of about 1 GPa, and aged them: it put a vacancy (neutral, and +2) or a proton at each O, or a hydride beside each metal atom, relaxed, undid that and relaxed again, and kept any form that was over 0.04 eV lower with no O–O or metal–metal bond. A wider search can still find lower ones. A sputtered or ALD film isn't made so, and its structure may differ.", "known_errors": "Against PySCF's r²SCAN with all electrons in 11 small molecules, the gradients at In, Ga and Zn were on average 10 to 12% too small with the usual potentials, and 2 to 4% with semicore ones, which free the next s and p shells. With either they were about 4% too small at O, and 3% too large at H. In four cells of amorphous InGaZnO₄, semicore potentials raised In's by 10%, Ga's by 9% and Zn's by 4%. No value here is corrected for that. In five defects' cells with the usual potentials, a cutoff of 600 eV or four k-points moved an element's in r²SCAN by under 1% on average. No larger cell was tried, and no second code has repeated a film.", "lab_check": "Against seven measured couplings of Zn, Ga and O in crystalline oxides and hydroxides, r²SCAN's median miss was 20%, which misses our bar of 15%, LAK's 20% and HSE06's 18%. r²SCAN's were 20 to 26% too small at three Ga, 43% at the one Zn, and up to 17% too large at three O. With semicore potentials, which we tried afterwards, its median miss was 18%. We found none at In or H, or in a film.", "series": "Quadrupole couplings: added H atoms in amorphous In–Ga oxide (In:Ga = 1:5)", "cell": {"name": "cell 6, site 110", "atoms_with_no_defect": "In12 Ga60 O108", "side_Å": 13.13, "film's_density_g/cm³": 5.5}, "charge": "−1", "hydrogen_is": "H on metal", "atoms_within_4_Å_of_the_defect_or_described_below,_by_their_numbers_in_this_cell,_xyz_in_Å": "H 180: 0.00 0.00 0.00; Ga 21: -0.95 1.09 0.56; O 76: 0.11 -2.61 -0.15; O 123: 0.05 2.55 1.08; O 161: -2.28 1.40 -0.74; O 90: 2.63 -0.87 -0.40; O 125: -1.92 0.36 2.05; O 179: 1.14 -0.80 -2.49; Ga 60: 1.53 -2.12 -1.24; In 0: -1.65 -2.69 -1.30; In 8: 2.69 0.61 -2.02; O 110: -2.89 -1.88 0.23; Ga 52: 1.61 3.06 0.29; Ga 42: -0.36 -0.38 -3.46; O 178: 1.93 2.57 -1.41; O 151: -1.77 -1.37 -2.87; Ga 15: -1.82 2.18 -2.34; Ga 43: -3.36 -0.57 1.44; Ga 70: 0.17 -3.43 1.53; O 159: -0.59 1.43 -3.51; Ga 31: 3.55 -1.05 1.15; O 118: 3.06 2.15 1.09; O 113: 2.88 -0.28 2.67", "about_this_form": ["This form came from a search for H on metal, which usually isn't the lowest at this charge: in r²SCAN a hydroxyl beside a metal–metal bond is often lower."], "nuclei": [{"nucleus": "²H of atom 180", "is": "an H on metal", "neighbours_(and_how_many_O_each_metal_has)": "Ga at 1.55 Å (3 O); nearest O at 2.62 and 2.77 Å", "C_Q_MHz": {"r²SCAN": 0.078, "LAK": 0.082, "HSE06": 0.079}, "η": {"r²SCAN": 0.01, "LAK": 0.01, "HSE06": 0.01}}, {"nucleus": "¹⁷O of atom 161", "is": "the most changed O within 4 Å", "neighbours_(and_how_many_O_each_metal_has)": "Ga at 1.84 Å (4 O), Ga at 1.89 Å (3 O), In at 2.48 Å (6 O)", "from_the_defect_Å": 2.78, "in_the_perfect_film": "Ga at 1.81 Å (4 O), Ga at 1.83 Å (4 O)", "moved_from_there_Å": 0.16, "in_the_perfect_film_in_r²SCAN": {"C_Q_MHz": -4.84, "η": 0.94}, "C_Q_MHz": {"r²SCAN": 5.25, "LAK": 4.87, "HSE06": 5.49}, "η": {"r²SCAN": 0.36, "LAK": 0.35, "HSE06": 0.36}}, {"nucleus": "⁷¹Ga of atom 21", "is": "the nearest metal to an H on metal", "neighbours": "O at 1.85, 1.89 and 1.93 Å; H at 1.55 Å; nearest metal Ga at 3.06 Å", "from_the_defect_Å": 1.55, "in_the_perfect_film": "O at 1.80, 1.81, 1.88 and 1.90 Å; nearest metal In at 3.05 Å", "moved_from_there_Å": 0.98, "in_the_perfect_film_in_r²SCAN": {"C_Q_MHz": -19.1, "η": 0.92}, "C_Q_MHz": {"r²SCAN": -21.3, "LAK": -20.9, "HSE06": -21.8}, "η": {"r²SCAN": 0.96, "LAK": 0.97, "HSE06": 0.97}}], "other_atoms_within_4_Å": {"columns": "the atom (and its neighbours), its distance from the defect in Å, C_Q in MHz in the perfect film in r²SCAN, the same here in r²SCAN, LAK and HSE06, and η here in r²SCAN", "rows": ["O 76 (InGa2) 2.62 5.70 6.21 5.81 6.41 0.48", "O 123 (InGa2) 2.77 -4.90 5.08 4.64 5.34 0.67", "O 90 (InGa2) 2.80 5.35 5.49 5.09 5.72 0.33", "O 125 (Ga3) 2.84 5.96 6.66 6.25 6.88 0.22", "O 179 (InGa2) 2.85 5.25 5.41 5.00 5.65 0.51", "Ga 60 (4 O) 2.90 -17.1 -16.9 -16.9 -17.5 0.81", "In 0 (6 O) 3.42 -235 -226 -224 -237 0.55", "In 8 (6 O) 3.42 -156 -156 -154 -166 0.99", "O 110 (InGa2) 3.46 5.26 5.31 5.00 5.50 0.24", "Ga 52 (4 O) 3.47 -15.6 -16.2 -16.2 -16.9 0.75", "Ga 42 (4 O) 3.50 11.3 12.3 12.3 12.7 0.65", "O 178 (InGa2) 3.51 5.24 5.32 4.90 5.53 0.30", "O 151 (InGa2) 3.64 5.23 5.37 5.06 5.56 0.29", "Ga 15 (4 O) 3.68 12.9 12.5 12.5 13.1 0.58", "Ga 43 (4 O) 3.70 11.5 11.4 11.5 11.8 0.62", "Ga 70 (4 O) 3.75 -15.0 -14.9 -14.8 -15.7 0.57", "O 159 (InGa2) 3.84 6.06 6.05 5.71 6.23 0.48", "Ga 31 (4 O) 3.88 -15.8 -16.2 -16.1 -16.7 0.43", "O 118 (Ga3) 3.89 5.29 5.26 4.91 5.48 0.29", "O 113 (Ga3) 3.94 5.64 5.53 5.10 5.73 0.15"]}, "run_times": ["r²SCAN ground state, with core levels and field gradients, in VASP, 2 runs (180 to 181 atoms): 748 to 878 s each on 16 vCPUs (Intel Xeon).", "LAK ground state, with core levels and field gradients, in VASP (181 atoms): 838 s on 16 vCPUs (Intel Xeon).", "HSE06 ground state, with core levels and field gradients, in VASP (181 atoms): 3,690 s on 16 vCPUs (Intel Xeon)."]}